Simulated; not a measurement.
{"material": "A free film of rutile (P4₂/mnm) SnO2 with (101) faces, 5 layers of cations thick, at its crystal's own lattice, bare", "series": ["A free film of rutile (P4₂/mnm) SnO2 with (101) faces, at its crystal's own lattice, bare. What changes is the thickness.", "A free film of a compound in the phase rutile (P4₂/mnm) with (101) faces, 5 layers of cations thick, at its crystal's own lattice, bare. What changes is the compound."], "method": "Plane-wave PAW DFT in VASP 6.6.1, with static nuclei and a 600 eV cutoff, on a neutral periodic film of Sn10O20 with 14 Å of vacuum and a dipole correction. It was cut from the crystal's r²SCAN+rVV10 structure (indexed on a cell of 4.748, 4.748 and 3.201 Å at 90.0°, 90.0° and 90.0°), with a face of 4.748 × 5.726 Å at 90.0°. Energies are on a 2×3 k-mesh that is shifted off Γ. Levels are on a 4×4 one with Γ, which can miss a band's edge, and so are HSE06's energies, as differences from r²SCAN+rVV10's. One-shot HSE06 is HSE06's energy and levels on r²SCAN+rVV10's orbitals, without self-consistency. There is no vibrational energy, substrate or electrode. The learned potential PET-MAD, with an electrostatic term of ours, relaxed 178 arrangements of a face on 1 cut between the layers of cations, with the inside held, and then 10 whole films. It also relaxed 4 starts made from the forms that like films take at another thickness or strain, in a smaller cell or in a like compound. With steps from PET-MAD, r²SCAN+rVV10 relaxed 1 structure. No larger cell was searched, and no other phase unless this film or a like one fell into it. Every atom was free, with no symmetry. The other functionals' values are single points on that structure and on its crystal's. By our own marks, a film keeps its phase if at most a twentieth of its middle layers' bonds break, as few are new, and as vectors they lie within 0.35 Å of the crystal's on average. A bond that moves by over 1.2 Å counts as broken.", "known_errors": ["r²SCAN+rVV10's bare surface energies, as means over Wulff shapes, against 17 measured on oxides, nearly all by calorimetry on powders: 28% off on average (our mark is 25%), and 7 are too large in size; the changes between them are 79% off (mark 50%), and 37 of 49 go the right way. This missed our marks. The measurements disagree too: monoclinic ZrO2 has 3.45 J/m² by its heat of solution (Radha et al., 2009), and 1.93 by that of adsorbing water (Drazin and Castro, 2015).", "r²SCAN+rVV10's shifts of the outer atoms, against 18 from diffraction on TiO2, Al2O3, MgO and ZnO: 64% off on average (our mark is 40%), and 12 are too large in size; 16 of 18 have the right sign. This missed our marks.", "The crystals' ionisation energies in HSE06, one-shot or self-consistent, against 9 from photoemission on oxides and GaN: 7% off on average (our mark is 10%), and 3 are too large in size; the changes between them are 71% off (mark 50%), and 24 of 27 go the right way. This missed our marks.", "A search with twice the effort, from another seed, found a lower form, by over 0.02 J/m², in 0 of 40 bare films that keep their phase. The largest gain was 0.00 J/m², or 0% of their mean surface energy.", "The records give the forms so found, but a film with no such start may have missed as much.", "In PBEsol, Quantum ESPRESSO's energies for each area differ from VASP's by 1.1% on average, in 82 of our bare films.", "On average over the 16 of our bare SnO2 films that had both, one-shot HSE06 differs from self-consistent HSE06 by 1.1% in the energy for each area, +0.05 eV (+0.6%) in the ionisation energy and +0.01 eV (+0.5%) in the gap."], "thickness_at_the_crystal's_density_nm": 1.33, "r²SCAN+rVV10_phase": "Of the 24 bonds that its middle has as cut, it has broken 0, and it has made 0 new. As vectors they lie 0.04 Å from the crystal's. The coordination there is 6.0. So it keeps its phase.", "energies": {"about": "The film's energy over that of its crystal, for the area of its two faces, so it's their mean.", "surface_energy_J_per_m2": {"r²SCAN+rVV10": 1.933, "r²SCAN": 1.725, "PBEsol": 1.559, "LDA": 1.802, "one-shot HSE06": 1.642, "spread_as_percent_of_the_main_value": 19}, "the_compound's_usual_phase": "rutile (P4₂/mnm)", "the_film's_energy_over_that_phase's_crystal_meV_per_cation": {"r²SCAN+rVV10": 655.9, "r²SCAN": 585.4, "PBEsol": 529.0, "LDA": 611.4, "one-shot HSE06": 557.1}}, "r²SCAN+rVV10_stress": {"about": "The film's stress beyond its crystal's, as the mean of its two faces. It's positive where a face would shrink, and x is along the cell's first axis.", "surface_stress_N_per_m": {"xx": 2.85, "yy": 3.12, "xy": 0.0}}, "levels_eV": {"the_top's_vacuum_over_the_bottom's": {"r²SCAN+rVV10": 0.0, "r²SCAN": 0.0, "PBEsol": 0.0, "LDA": 0.0}, "about_the_edges": "Against the vacuum beside each face. The film's own edges are its last filled and first empty levels, wherever in the film they lie. The crystal's edges are those of the bulk, placed by the mean potential at the middle layers' cations, so they leave out surface states and confinement.", "the_film's_own_edges": {"r²SCAN+rVV10": {"top": {"ionisation_energy": 7.53, "electron_affinity": 6.22}, "bottom": {"ionisation_energy": 7.53, "electron_affinity": 6.22}, "gap": 1.31}, "one-shot HSE06": {"top": {"ionisation_energy": 8.39, "electron_affinity": 6.04}, "bottom": {"ionisation_energy": 8.39, "electron_affinity": 6.04}, "gap": 2.34}}, "the_crystal's_edges": {"r²SCAN+rVV10": {"top": {"ionisation_energy": 7.8, "electron_affinity": 6.03}, "bottom": {"ionisation_energy": 7.8, "electron_affinity": 6.03}, "gap": 1.78}, "one-shot HSE06": {"top": {"ionisation_energy": 8.67, "electron_affinity": 5.81}, "bottom": {"ionisation_energy": 8.67, "electron_affinity": 5.81}, "gap": 2.87}}, "a_triplet's_energy_over_this_state_in_r²SCAN+rVV10": "about 2.6. "}, "r²SCAN+rVV10_structure": {"about": "Coordinations are Hoppe's effective ones, with their weighted bond lengths. An anion's charge is Bader's, with its hydrogens'. A face's anions are those down to 1.2 Å under its outer layer of cations.", "space_group_within_0.05_A": "P2_1/c", "its_cut_leaves_two_like_faces": true, "the_crystal": {"coordination": 6.0, "bond_A": 2.061, "bader_charge_e": 2.6, "anions": ["4 O on 3 cations at 2.06 Å, -1.30 e"]}, "layers_of_cations_from_the_top": {"coordination": [4.8, 6.0, 6.0, 6.0, 4.8], "bond_A": [2.041, 2.061, 2.064, 2.061, 2.041], "bader_charge_e": [2.47, 2.6, 2.6, 2.6, 2.47]}, "spacings_between_them_A": [2.609, 2.663, 2.663, 2.609], "their_changes_from_the_crystal's_percent": [-1.7, 0.3, 0.3, -1.7], "each_face's_anions_and_any_foreign_ones_inside": {"top": ["2 O on 2 cations at 1.99 Å, -1.20 e", "2 O on 3 cations at 2.13 Å, -1.26 e"], "bottom": ["2 O on 2 cations at 1.99 Å, -1.20 e", "2 O on 3 cations at 2.13 Å, -1.26 e"]}, "cell_A": [[4.748, 0.0, 0.0], [0.0, 5.726, 0.0], [0.0, 0.0, 26.3]], "fractional_positions": {"O": "0.3140 0.6155 0.7335; 0.1824 0.1156 0.7335; 0.8082 0.5315 0.6741; 0.6880 0.0315 0.6741; 0.1891 0.7994 0.6288; 0.3071 0.2994 0.6288; 0.6874 0.7124 0.5707; 0.8087 0.2124 0.5707; 0.3123 0.9882 0.5303; 0.1837 0.4882 0.5303; 0.8123 0.8989 0.4697; 0.6837 0.3989 0.4697; 0.3086 0.6747 0.4293; 0.1873 0.1747 0.4293; 0.6888 0.0877 0.3712; 0.8070 0.5876 0.3712; 0.3080 0.3556 0.3259; 0.1877 0.8556 0.3259; 0.6817 0.7713 0.2666; 0.8137 0.2714 0.2665", "Sn": "0.0360 0.8312 0.7005; 0.4604 0.3312 0.7005; 0.9907 0.5053 0.6013; 0.5054 0.0053 0.6013; 0.4981 0.6935 0.5000; 0.9981 0.1936 0.5000; 0.0052 0.8818 0.3987; 0.4906 0.3818 0.3987; 0.5357 0.0559 0.2996; 0.9600 0.5558 0.2996"}}, "run_times": ["a crystal's r²SCAN+rVV10 relaxation in VASP, with steps from PET-MAD (6 atoms): 398 s on 16 vCPUs (AMD EPYC).", "a search of the faces with the learned potential PET-MAD, 2 runs (30 atoms): 95 to 158 s each on 16 vCPUs (Intel Xeon).", "a film's r²SCAN+rVV10 relaxation in VASP, with steps from PET-MAD (30 atoms): 933 s on 16 vCPUs (AMD EPYC).", "relaxations with the learned potential PET-MAD (30 atoms): 26 s on 8 vCPUs (AMD EPYC).", "a film's single points in VASP, in r²SCAN+rVV10, r²SCAN, PBEsol and the LDA, with Bader's charges by critic2 (30 atoms): 671 s on 16 vCPUs (AMD EPYC).", "a film's r²SCAN+rVV10 single point in VASP, as a triplet (30 atoms): 859 s on 16 vCPUs (AMD EPYC).", "a film's one-shot HSE06 single point in VASP, after one in r²SCAN+rVV10 (30 atoms): 1,223 s on 16 vCPUs (AMD EPYC).", "a crystal's single points in VASP, in r²SCAN+rVV10, r²SCAN, PBEsol and the LDA, with Bader's charges by critic2 (6 atoms): 233 s on 8 vCPUs (AMD EPYC).", "a crystal's one-shot HSE06 single point in VASP, after one in r²SCAN+rVV10, 2 runs (6 atoms): 336 to 343 s each on 16 vCPUs (AMD EPYC).", "a crystal's single points in VASP, in r²SCAN+rVV10, r²SCAN, PBEsol and the LDA, with Bader's charges by critic2 (6 atoms): 265 s on 16 vCPUs (Intel Xeon)."]}